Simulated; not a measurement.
{"step": "ZrCp2Cl* → ZrCpCl* + (Cp)*", "abbreviations": {"Cp": "cyclopentadienyl, C5H5"}, "face": "ZrSi₂(021)", "about": "Part of a network of reactions for the thermal atomic layer deposition of ZrSi2 on itself. The slab was cut from the crystal at rev-vdW-DF2's lattice (a = 3.698, b = 14.789, c = 3.674 Å), and is 8.9 Å thick, with its lowest 56% of atoms held and Si outermost. In rev-vdW-DF2 it had the lowest surface energy, by only 2.8%, of 36 endings of 9 low-index faces that aren't polar, each in its smallest cell, at chemical potentials midway between those of the film's equilibria with its two neighbouring solids. In rev-vdW-DF2's tests of this slab with Cl, CO and an adatom, a finer k-mesh than the energies' moved an energy of adsorption by up to 0.02 eV (1.3%), a wider cell (where the site was the same) by 0.03 eV (2.3%), and more held layers by 0.10 eV (7.1%), where the percentages are of those energies' mean size. By rev-vdW-DF2's static energies this ending would take up more Si even at the film's Si-poor limit, so a lone fragment here binds to a face that would probably be partly covered.", "method": "Plane-wave PAW DFT in our DFT code. rev-vdW-DF2 made the structures and vibrations, from starts that learned potentials proposed, and r²SCAN+rVV10, optB88-vdW and RPBE are single points on those structures. optB88-vdW is close kin to rev-vdW-DF2, so their agreement shows little, and RPBE has no dispersion, so it binds large fragments too weakly. A star marks what is adsorbed. Each fragment is alone in its cell on a clean face, where a film that grows is crowded and rough. Energies are electronic, with no zero-point energy unless they say so. The slab is Zr30Si60, with its lowest 50 atoms held, in a cell of 1.53 nm² by 27.5 Å, with a dipole correction. Its k-mesh is 2×2 shifted for structures and 2×2 shifted for energies, which are extrapolated from a Gaussian smearing of 0.2 eV. Each energy had a search for lower electronic states. rev-vdW-DF2's also tested for a magnet, and the other methods have spin only where it found one. Wavenumbers are with the slab held still, so by the reduced mass the stretch of a bond to one of its atoms is too low, by up to about half where that atom is much the lighter. Reactants and products are each at their lowest found, and apart, from runs that aren't among those timed here. Atoms count as bonded within 1.22 times the sum of their covalent radii plus 0.1 Å, and hollows of different stacking aren't told apart.", "search": "The learned potential PET-MAD began 32 scans, and refined the lowest. Another learned potential climbed from 32 copies of the lowest tops. DFT tried 3 of the lowest paths, and a lower one may exist. Moves between sites and conformers are taken to be faster than the step. One calculator jumped between all these structures, which is the likely cause of any warning on its trajectory's energy.", "known_errors": ["Against 15 barriers of small molecules on Ru, Rh, Ir and NiAl, derived from measurements (three are those of functionals that match molecular beams, one of them RPBE), the mean absolute error was 0.41 eV (46% of the mean size) in rev-vdW-DF2, 0.50 (55%) in r²SCAN+rVV10, 0.35 (39%) in optB88-vdW and 0.16 (18%) in RPBE. On average rev-vdW-DF2 put the 7 from the gas 0.56 eV (77%) too low, the 5 splittings on the surface 0.29 eV (31%) too low and the 3 recombinations 0.28 eV (22%) too high. In rev-vdW-DF2, 29 differences between them of over 0.2 eV (0.87 on average) were 58% off, and 86% had the right sign. So rev-vdW-DF2 missed our pass mark (0.2 eV and 25%, with differences under 50% off and 85% right in sign). RPBE met it. Trends between faces are barely tested. No measured case had a halogen, a precursor or a large ligand, or was on Mo or a silicide.", "In all 26 whole reactions that were checked against tabulated enthalpies (of metal halides, carbonyls and RuO₄), all four methods put the way from the gaseous precursor to the film too far uphill, by a mean 1.6 to 1.9 eV a molecule (47% to 57% of the mean size). Their spread doesn't show this error, and how it's shared among the steps is unknown.", "A random 162 steps were searched again on PET-MAD alone, about three times as hard and from another seed. In rev-vdW-DF2 its top was over 0.1 eV lower (about 14% of a typical barrier) in 24, and that much higher in 11. Only 10 of the lower ones were converged saddles that lead to the products, and those were at most 0.5 eV lower.", "As a test of the program alone, VASP made r²SCAN+rVV10 single points on the same structures for 1099 steps of smaller fragments without spin. Its barriers differed from our DFT code's by a mean 0.004 eV (0.6% of their mean size), and by at most 0.03."], "outcome": "The top is a saddle that was converged on DFT's forces, with a negative curvature along its mode. DFT relaxations from its two sides gave the structures before and after it. Those could stop at 0.05 eV/Å, so either may be a shelf and no true minimum. It's the highest point of a path of several stages, not all of which DFT followed.", "top_above_the_reactants_eV": {"rev-vdW-DF2": 1.05, "r²SCAN+rVV10": 1.15, "optB88-vdW": 1.05, "RPBE": 1.17, "range": "0.12 eV, 11% of their mean size (0.10 eV without RPBE)"}, "reaction_energy_eV": {"rev-vdW-DF2": -0.49, "r²SCAN+rVV10": -0.52, "optB88-vdW": -0.36, "RPBE": -0.22, "range": "0.30 eV, 75% of their mean size (0.16 eV without RPBE)", "signs": "agree"}, "rates": {"about": "By transition-state theory, at kT/h over the highest in free energy of the top and the two sides, with no tunnelling, diffusion or count of equivalent paths. Where two fragments meet, a constant is per site, and is to be multiplied by both coverages. The adsorbate's atoms vibrate harmonically on a rigid slab, with imaginary modes and those under 50 cm⁻¹ raised to that, which understates the entropy of what is loosely bound.", "°C": [200, 300, 400], "forward": {"rev-vdW-DF2_zero_point_change_to_the_top_eV": -0.08, "rev-vdW-DF2_prefactor_over_the_top_at_300_°C_per_s": "1.7e+13", "log10_rate_constant_per_s": {"rev-vdW-DF2": [2.8, 4.7, 6.0], "r²SCAN+rVV10": [1.8, 3.9, 5.3], "optB88-vdW": [2.8, 4.7, 6.0], "RPBE": [1.5, 3.6, 5.1], "range": [1.3, 1.1, 0.9], "range_without_RPBE": [1.0, 0.8, 0.7]}}, "backward": {"rev-vdW-DF2_zero_point_change_to_the_top_eV": -0.05, "rev-vdW-DF2_prefactor_over_the_top_at_300_°C_per_s": "1.2e+13", "log10_rate_constant_per_s": {"rev-vdW-DF2": [-2.8, 0.0, 2.0], "r²SCAN+rVV10": [-4.2, -1.2, 1.0], "optB88-vdW": [-1.5, 1.1, 2.9], "RPBE": [-1.3, 1.2, 3.0], "range": [2.9, 2.4, 2.0], "range_without_RPBE": [2.7, 2.3, 1.9]}}}, "in_rev-vdW-DF2": {"apart": {"ZrCp2Cl*": "Zr to 1 Si; Cl to 1 Zr", "ZrCpCl*": "Zr to 3 Si and 3 Zr; Cl to 1 Zr", "(Cp)*": "C to 1 Si; C to 1 Zr"}, "along_the_path": {"before": {"eV_against_the_top_on_the_structures_mesh": -0.18, "parting_Zr1–C6_Å": 2.46, "bonded": "Zr to 2 Si and 1 Zr; C to 1 Zr"}, "top": {"eV_against_the_top_on_the_structures_mesh": 0.0, "parting_Zr1–C6_Å": 2.97, "bonded": "Zr to 2 Si and 1 Zr; C to 1 Zr"}, "after": {"eV_against_the_top_on_the_structures_mesh": -0.38, "parting_Zr1–C6_Å": 4.03, "bonded": "Zr to 2 Si and 2 Zr; C to 1 Si (×2); C to 1 Zr (×2); Cl to 1 Zr"}}, "at_the_top": {"bonds_to_the_slab_Å": {"Zr1–Si(s)": [2.68, 2.85], "Zr1–Zr(s)": [3.56], "C8–Zr(s)": [2.57]}, "own_bonds_Å": {"C2–C4": 1.41, "C4–C6": 1.41, "C6–C8": 1.44, "C2–C10": 1.41, "C8–C10": 1.43, "Zr1–C12": 2.51, "Zr1–C14": 2.49, "C12–C14": 1.43, "Zr1–C16": 2.5, "C14–C16": 1.42, "Zr1–C18": 2.5, "C16–C18": 1.42, "Zr1–C20": 2.52, "C12–C20": 1.42, "C18–C20": 1.42, "Zr1–Cl22": 2.41}, "bader_charge_e": 0.16, "bader_charges_e": {"Zr1": 1.77, "C2": -0.06, "C4": -0.06, "C6": -0.17, "C8": -0.25, "C10": -0.08, "C12": -0.16, "C14": -0.15, "C16": -0.13, "C18": -0.16, "C20": -0.16, "Cl22": -0.64}, "work_function_eV": {"clean": 4.93, "with_it": 4.55}, "d_band_centre_of_the_bonded_atoms_when_clean_eV": 1.3, "largest_move_of_a_slab_atom_Å": 0.24, "wavenumbers_cm-1": "72i 42 45 59 63 71 81 89 105 126 146 152 178 237 276 284 313 336 570 578 594 598 667 703 737 791 797 802 811 823 827 830 839 872 885 890 970 988 1000 1006 1034 1046 1048 1053 1115 1118 1203 1244 1316 1324 1350 1357 1405 1418 1419 1424 2959 3027 3108 3118 3120 3128 3131 3137 3140 3157", "structure_Å": "Zr1 0.00 0.00 1.77; C2 4.20 2.51 2.94; H3 5.07 2.76 3.55; C4 3.81 1.21 2.55; H5 4.32 0.28 2.78; C6 2.65 1.33 1.75; H7 2.30 0.50 1.13; C8 2.34 2.73 1.60; H9 1.34 3.13 1.38; C10 3.30 3.44 2.39; H11 3.29 4.51 2.57; C12 -0.82 2.07 2.94; H13 -0.60 3.04 2.52; C14 -0.01 1.34 3.87; H15 0.95 1.66 4.26; C16 -0.68 0.13 4.17; H17 -0.32 -0.65 4.83; C18 -1.88 0.08 3.41; H19 -2.62 -0.72 3.41; C20 -1.97 1.29 2.66; H21 -2.78 1.57 2.00; Cl22 1.24 -1.94 2.49; Zr(s) 0.73 -1.57 -1.34; Si(s) 0.55 1.17 -0.58; Si(s) -1.78 -1.51 0.14; Zr(s) 2.49 3.23 -0.92"}}, "notes": ["Whatever has over nine atoms other than H is in a wider cell than the rest. Each energy is taken against its own cell's clean slab."], "run_times": ["a search for a fragment's poses with the learned potential PET-MAD (112 atoms): 1,245 s on 16 vCPUs (Intel Xeon).", "a search for a step's saddles with the learned potential PET-MAD (112 atoms): 1,947 s on 16 vCPUs (Intel Xeon).", "rev-vdW-DF2 search for a saddle and its ends in our DFT code, with the learned potential PET-MAD choosing the steps, 2 runs (112 atoms): 1,566 to 4,317 s each on 16 vCPUs (Intel Xeon).", "rev-vdW-DF2 relaxation of a slab in our DFT code (90 atoms): 52 s on 16 vCPUs (AMD EPYC).", "rev-vdW-DF2 single point on a slab in our DFT code, with a search for lower electronic states, 3 runs (90 to 112 atoms): 38 to 241 s each on 16 vCPUs (AMD EPYC, Intel Xeon).", "r²SCAN+rVV10 single point on a slab in our DFT code, with a search for lower electronic states, 2 runs (90 to 112 atoms): 117 to 129 s each on 16 vCPUs (AMD EPYC).", "optB88-vdW single point on a slab in our DFT code, with a search for lower electronic states, 2 runs (90 to 112 atoms): 39 to 42 s each on 16 vCPUs (AMD EPYC, Intel Xeon).", "RPBE single point on a slab in our DFT code, with a search for lower electronic states, 2 runs (90 to 112 atoms): 39 to 48 s each on 16 vCPUs (AMD EPYC, Intel Xeon).", "searches for saddles and their ends with a learned potential, and not DFT (112 atoms): 10 s on one shared H100.", "rev-vdW-DF2 force constants of an adsorbate by finite differences in our DFT code, 4 runs (112 atoms): 783 to 1,648 s each on 16 vCPUs (AMD EPYC, Intel Xeon)."]}